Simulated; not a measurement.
{"formula": "C16H16Ag2F6N2O6S4", "space_group": "P-1", "property": "spin–orbit splittings at the band edges", "method": {"name": "r²SCAN with spin–orbit coupling", "program": "dft", "known_error": "In our tests on 11 semiconductors with no atom heavier than tellurium, r²SCAN's split-off energies were typically 5% under the measured ones (in Carrier and Wei, arXiv:cond-mat/0403409), while its gaps are usually too narrow, and its spin splittings have had only one test against measurement (Sakano et al., arXiv:1205.3005)."}, "notes": ["The bands, and so the gap, were made self-consistent with spin–orbit coupling, with no atom moved.", "The crystal has an inversion, which with time reversal keeps every level twofold, so no band's spins are split.", "Coordinates of k are in the reciprocal axes of the conventional cell.", "The remaining notes are on the crystal's structure and ground state.", "r²SCAN+rVV10 puts Cu's and Ag's filled d levels too high, so such a compound's gap is typically 0.6 to 1.1 eV too narrow, and can close."], "values": {"r²SCAN_gap_without_the_coupling_eV": 2.9, "r²SCAN_gap_with_the_coupling_eV": 2.88, "valence_top_at": "zone-boundary point k = (0.5, −0.5, 0)", "conduction_bottom_at": "zone-boundary point k = (0.5, −0.5, 0)", "valence_spin_splitting_meV": 0, "valence_spin_splitting_coefficient_α_eV_Å": 0, "conduction_spin_splitting_meV": 0, "conduction_spin_splitting_coefficient_α_eV_Å": 0}, "structure": {"cell": {"a": 5.611, "b": 9.755, "c": 10.908, "alpha": 93.4, "beta": 96.98, "gamma": 105.44}, "sites": [["Ag", "2i", 0.1016, 0.4287, 0.4133], ["C", "2i", 0.0057, 0.0789, 0.5104], ["C", "2i", 0.0368, 0.2656, 0.9244], ["C", "2i", 0.1167, 0.3442, 0.7263], ["C", "2i", 0.1398, 0.6582, 0.0765], ["C", "2i", 0.1687, 0.2672, 0.8248], ["C", "2i", 0.1754, 0.5819, 0.1767], ["C", "2i", 0.2689, 0.1663, 0.5629], ["C", "2i", 0.4623, 0.0896, 0.1839], ["O", "2i", 0.2115, 0.2551, 0.2669], ["O", "2i", 0.3575, 0.7096, 0.6359], ["O", "2i", 0.4433, 0.6386, 0.8455], ["N", "2i", 0.0517, 0.5813, 0.2748], ["H", "2i", 0.0735, 0.2073, 1.0026], ["H", "2i", 0.052, 0.8816, 0.577], ["H", "2i", 0.1241, 0.9075, 0.4257], ["H", "2i", 0.2449, 0.6549, 0], ["H", "2i", 0.3114, 0.2113, 0.8247], ["H", "2i", 0.3064, 0.5177, 0.1794], ["H", "2i", 0.3408, 0.1263, 0.6468], ["H", "2i", 0.3998, 0.1686, 0.4963], ["S", "2i", 0.294, 0.3545, 0.6004], ["S", "2i", 0.4701, 0.2702, 0.2489], ["F", "2i", 0.3082, 0.9187, 0.8288], ["F", "2i", 0.3206, 0.0552, 0.0727], ["F", "2i", 0.3668, -0.0083, 0.2594]], "relaxed_in": "r²SCAN+rVV10", "starting_structure": "a measured one from the Crystallography Open Database"}, "ground_state": {"method": "r²SCAN+rVV10", "program": "dft", "energy_above_hull_meV_per_atom": 287, "magnetic_order": "none"}, "notes_on_the_results": {"notes": ["Without the coupling, neither edge is a threefold level that lies clear of the other bands, so no split-off energy is given.", "The remaining notes are on the crystal's structure and ground state.", "Its volume ends 6% smaller than in the measured structure from which it began. The calculation leaves out thermal and zero-point expansion."]}, "run_times": {"this_property": ["r²SCAN single point, 2 runs (52 atoms): 12 s (16 k-points) and 28 s (84 k-points) on 16 vCPUs (AMD EPYC).", "r²SCAN single point with band energies, 3 runs (52 atoms, 16 k-points): from 16 s (bands at 15 k-points) to 35 s (bands at 82 k-points) on 16 vCPUs (AMD EPYC), summing to 73 s.", "r²SCAN+SOC single point with band energies (52 atoms, 16 k-points, with a search for the band edges over many further k-points): 36 s on 16 vCPUs (AMD EPYC).", "Together these used 40 vCPU-minutes."]}}